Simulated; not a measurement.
{"formula": "CsSrDyCl6", "space_group": "P312", "property": "effective masses", "method": {"name": "r²SCAN+rVV10 without spin–orbit coupling or phonons, as the bare bands' conductivity masses, averaged over each edge's carriers at 300 K", "program": "Our DFT code and BoltzTraP2 26.3.1"}, "notes": ["A carrier's mass is the harmonic mean over directions.", "The distance to the next band is the least at one k-point, among the states within 0.1 eV of the edge.", "Real 4f levels, which are left out, can lie within the gap, and then take the place of a band edge.", "Coordinates of k are in the reciprocal axes of the conventional cell.", "The remaining notes are on the crystal's structure and ground state.", "Dy is calculated as trivalent, with its 4f electrons held in the core, so their moment and levels are left out. Its PAW file is pslibrary's, regenerated with an added f projector that was set by agreement with VASP.", "The gap in r²SCAN+rVV10 is usually too narrow, but the 4f levels that are left out, above all Pr's and Tb's, can really lie inside a wide gap, and make the real one narrower still."], "caution": "Some of these results are doubtful; see the notes after them.", "values": {"electron_mass_mₑ": 4.3, "electron_masses_by_direction_mₑ": {"in the ab plane": 3.9, "along c": 5.6}, "electron_density_of_states_mass_mₑ": 8.1, "effective_density_of_conduction_states_at_300_K_per_cm3": 5.7e+20, "conduction_bottom_at": "near k = (0.33, 0.33, 0.44)", "distance_to_the_next_conduction_band_eV": 0.0, "hole_mass_mₑ": 11, "hole_masses_by_direction_mₑ": {"in the ab plane": 14, "along c": 7.9}, "hole_density_of_states_mass_mₑ": 11, "effective_density_of_valence_states_at_300_K_per_cm3": 8.9e+20, "valence_top_at": "near k = (0.33, 0.33, 0.12)", "distance_to_the_next_valence_band_eV": 0.0}, "structure": {"cell": {"a": 7.33, "c": 7.059}, "sites": [["Cs", "1a", 0, 0, 0], ["Sr", "1d", "1/3", "2/3", 0.5], ["Dy", "1f", "2/3", "1/3", 0.5], ["Cl", "6l", 0.3932, 0.0243, 0.718]], "relaxed_in": "r²SCAN+rVV10", "starting_structure": "a calculated one from the Alexandria database"}, "ground_state": {"method": "r²SCAN+rVV10", "program": "our DFT code", "energy_above_hull_meV_per_atom": 64, "magnetic_order_without_4f_moments": "none"}, "notes_on_the_results": {"on_the_method": {"known_error": "We have no test on bands as narrow as its electrons' and holes', whose masses depend strongly on the functional, and whose real carriers often hop as small polarons."}}, "run_times": {"this_property": ["Our DFT code, r²SCAN+rVV10 single point with band energies, 2 runs (9 atoms, 4×4×4 k-mesh): 19 s (bands at 1 k-point) and 41 s (bands at 33 k-points) on 4 vCPUs (Intel Xeon).", "Our DFT code, r²SCAN+rVV10 single point with band energies, 4 runs (9 atoms, 4×4×4 k-mesh): from 11 s (bands at 52 k-points) to 55 s (bands at 320 k-points) on 16 vCPUs (Intel Xeon), summing to 2.0 min.", "BoltzTraP2, band interpolation and Boltzmann transport (9 atoms, 13 bands, 219 irreducible k-points): 6 s on 4 vCPUs (AMD EPYC).", "Together these used 36 vCPU-minutes."]}}